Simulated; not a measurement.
{"formula": "Zr3Al", "space_group": "Pmmn", "property": "electric field gradients and quadrupole couplings", "method": {"name": "r²SCAN", "program": "dft", "known_error": "In our tests on 74 crystals, 83 quadrupole couplings of various elements lay typically 10% from the measured ones, and within 25% four times in five, though small ones can be far off."}, "notes": ["The gradients are for atoms at rest. Vzz is the tensor's principal value of largest size. A coupling is the size of eQVzz/h, for the isotope's tabulated quadrupole moment Q (Stone, IAEA, INDC(NDS)-0833, 2021). A site's number counts its element's sites in the structure's order."], "caution": "Some of these results are doubtful; see the notes after them.", "values": {"sites": {"Zr1": {"Vzz_1e21_V_per_m2": -3.38, "asymmetry": 0.7, "isotope": "91Zr", "quadrupole_coupling_size_MHz": 14.4, "highest_NQR_line_MHz": 4.0}, "Zr2": {"Vzz_1e21_V_per_m2": 2.38, "asymmetry": 0.36, "isotope": "91Zr", "quadrupole_coupling_size_MHz": 10.1, "highest_NQR_line_MHz": 2.97}, "Al": {"Vzz_1e21_V_per_m2": 0.71, "asymmetry": 0.06, "Vzz_axis": "along c", "isotope": "27Al", "quadrupole_coupling_size_MHz": 2.52, "highest_NQR_line_MHz": 0.754}}}, "structure": {"origin_choice": 2, "cell": {"a": 5.081, "b": 6.042, "c": 5.535}, "sites": [["Zr", "2a", 0.25, 0.25, 0.1344], ["Zr", "4e", 0.25, 0.001, 0.6609], ["Al", "2b", 0.25, 0.75, 0.17]], "relaxed_in": "r²SCAN", "starting_structure": "a calculated one from the Alexandria database"}, "ground_state": {"method": "r²SCAN", "program": "dft", "energy_above_hull_meV_per_atom": 39, "magnetic_order": "none"}, "notes_on_the_results": {"notes": ["By Löwdin's projections, Al's p orbital along the axis of Vzz holds 0.83 electrons, and the two across it 0.86 each on average. These counts move charge from anions to cations, so they compare only between sites with like neighbours, and to about 0.03 electron. In our tests an imbalance of under 0.2 electron followed the gradient poorly.", "At Zr1 and Zr2, a coarser mesh of k-points may change the gradient by up to a quarter, or by 0.04 × 10²¹ V/m² where it is small.", "The remaining notes are on the crystal's structure and ground state.", "The crystal lies 39 meV per atom above another structure of this formula, one from the Materials Project in space group Pm-3m."]}, "run_times": {"this_property": ["r²SCAN single point with electric field gradients, 2 runs (8 atoms): 11 s (1,134 k-points) and 28 s (2,376 k-points) on 16 vCPUs (Intel Xeon).", "r²SCAN single point (8 atoms, 504 k-points): 28 s on 4 vCPUs (Intel Xeon).", "Together these used 12 vCPU-minutes."]}}